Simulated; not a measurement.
{"formula": "CrPt9Zn2", "space_group": "P4/mmm", "property": "magnetocrystalline anisotropy and orbital moments", "method": {"name": "r²SCAN with spin–orbit coupling, in the projected form, by second variation, summed by tetrahedra", "program": "dft", "known_error": "On 20 ferromagnetic metals in our tests, given their measured structures and orders, it had the measured easy direction for 16 and the anisotropy constant within a factor of two for 10, but another order can reverse its sign. r²SCAN has no unique form for spins that can tilt. On 60 random magnets with small cells, in the DFT code but with smearing, older PAW data and coarser k-meshes, the spin–orbit part in its multicollinear form, which we trust less, differed from the projected form's by a median of 21%, and had the other sign for 6. In the projected form, second variation came within 10% of self-consistent runs for 56 of the 58 of those that had both."}, "notes": ["In the calculated order, spins are opposed in half of the Cr–Cr pairs at 3.91 Å and in all at 5.53 Å. The real crystal's pattern can be another.", "With so heavy an element, second variation can be a third off a self-consistent result.", "The anisotropy is for 0 K, and includes the dipolar energy. We haven't tested the orbital moments against measurements.", "An element's sites are numbered as they come in the structure.", "The remaining notes are on the crystal's structure and ground state.", "r²SCAN can give a metal moments that are too large, or that the real one lacks, and can choose the wrong order."], "structure": {"cell": {"a": 3.909, "c": 11.597}, "sites": [["Cr", "1a", 0, 0, 0], ["Pt", "1c", 0.5, 0.5, 0], ["Pt", "2e", 0, 0.5, 0.5], ["Pt", "2h", 0.5, 0.5, 0.3327], ["Pt", "4i", 0, 0.5, 0.1649], ["Zn", "2g", 0, 0, 0.3356]], "relaxed_in": "r²SCAN", "starting_structure": "a calculated one from the Alexandria database"}, "values": {"anisotropy_constant_MJ_per_m3": 1.36, "anisotropy_energy_meV_per_magnetic_atom": 1.5, "easy_axis": "b", "hard_axis": "c", "direction_is_clear_of_the_k_point_error": true, "orbital_moments_μB": {"spins along b": {"Cr": 0.1, "Pt4": 0.046}, "spins along a": {"Cr": 0.089, "Pt4": 0.031}}}, "ground_state": {"method": "r²SCAN", "program": "dft", "energy_above_hull_meV_per_atom": 0, "magnetic_order": "antiferromagnetic"}, "notes_on_the_results": {"notes": ["Spin–orbit coupling is added to the collinear state by second variation. In r²SCAN the spin moments within atomic spheres are Cr ±2.95; Pt4 ±0.04 and 0.00 μB.", "The easiest direction is b. Spins along a cost 1.51 meV per magnetic atom more, and along c, the hardest, 2.40. The barrier between the first two is K = 1.36 MJ/m³, to within about 0.21 from the k-points and how they are summed. The order has less symmetry than the crystal, and this is for the domain whose spins are reversed by the shortest step along b and kept by that along a.", "In meV per magnetic atom, the energy along a less that along b is made of +1.08 from spin–orbit coupling in second variation with smearing, +0.46 from removing the smearing and −0.04 from the dipolar fields between the atoms (without a sample's shape). Half the change in each element's spin–orbit energy is Cr −0.09, Pt +0.71, Zn +0.00. That splits what two elements cause together equally between them, and would add up to the first part if second order were exact. Here the shares add up to +0.61, which is far from it, so they are at best a rough guide to which element causes the anisotropy.", "Orbital moments are means over a site's atoms, projected on orthogonalised (Löwdin) atomic orbitals, in second variation, and positive where parallel to the atom's spin.", "The dipolar part is summed over the spin density of the run without spin–orbit coupling. It leaves out each atom's field on itself, taking an atom to be all the points that lie nearest to it.", "In its projected form, r²SCAN sees the spin density only along the direction that is being tested, so a tilt of the spins away from that direction has no exchange field.", "By the DFT code's own check, second variation's spin–orbit part may be off even in sign, through terms of higher order in the coupling or too coarse a k-mesh.", "The finest k-mesh has 4,860 points. The directions' energies are summed on it by tetrahedra, which have no smearing but converge more slowly with the k-mesh. The density, the spin and orbital moments and the elements' shares have a Gaussian smearing of 0.1 eV. The PAW data and the cutoff, of 627 eV, are the defaults of the DFT code."]}, "run_times": {"this_property": ["r²SCAN single point (24 atoms, 180 k-points, spin-polarised): 51 s on 16 vCPUs (Intel Xeon).", "NumPy and SciPy, dipolar sum over the spin density: 10 s on 16 vCPUs (Intel Xeon).", "r²SCAN single point with force-theorem magnetic anisotropy, continued from the converged state, 2 runs (24 atoms, 180 k-points, spin-polarised): 8.9 min (1,440-point k-mesh for the non-self-consistent bands) and 24 min (4,860-point k-mesh for the non-self-consistent bands) on 16 vCPUs (Intel Xeon).", "Together these used 9.0 vCPU-hours."]}}